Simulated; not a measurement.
{"formula": "HoAl2", "space_group": "Fd-3m", "property": "electric field gradients and quadrupole couplings", "method": {"name": "r²SCAN", "program": "our DFT code", "known_error": "In our tests on 74 crystals, 83 quadrupole couplings of various elements lay typically 10% from the measured ones, and within 25% four times in five, though small ones can be far off."}, "notes": ["The gradients are for atoms at rest. Vzz is the tensor's principal value of largest size. A coupling is the size of eQVzz/h, for the isotope's tabulated quadrupole moment Q (Stone, IAEA, INDC(NDS)-0833, 2021).", "In our tests on five metals of lanthanides with 4f in the core, each relaxed in both codes, our DFT code's and VASP's gradients at atoms other than the lanthanide and Pt differed by up to a quarter, and small ones and their asymmetries by more.", "Any hyperfine field from the 4f moments of Ho is left out.", "The remaining notes are on the crystal's structure and ground state.", "Ho is calculated as trivalent, with its 4f electrons held in the core, so their moment and levels are left out. Its PAW file is pslibrary's, regenerated with an added f projector that was set by agreement with VASP."], "caution": "The crystal's structure or ground state is in some doubt; see the notes after the results.", "structure": {"origin_choice": 2, "cell": {"a": 7.802}, "sites": [["Ho", "8a", 0.125, 0.125, 0.125], ["Al", "16d", 0.5, 0.5, 0.5]], "relaxed_in": "r²SCAN", "starting_structure": "a calculated one from the Materials Project"}, "values": {"sites": {"Ho": {"Vzz_1e21_V_per_m2": 0.0}, "Al": {"Vzz_1e21_V_per_m2": 1.11, "asymmetry": 0.0, "Vzz_axis": "along ⟨111⟩", "isotope": "27Al", "quadrupole_coupling_size_MHz": 3.94, "highest_NQR_line_MHz": 1.18}}}, "ground_state": {"method": "r²SCAN", "program": "our DFT code", "energy_above_hull_meV_per_atom": 0, "magnetic_order_without_4f_moments": "none"}, "notes_on_the_results": {"notes": ["Among the atoms of Al, Vzz lies along 4 different directions.", "By Löwdin's projections, Al's p orbital along the axis of Vzz holds 0.66 electrons, and the two across it 0.83 each on average. These counts move charge from anions to cations, so they compare only between sites with like neighbours, and to about 0.03 electron. In our tests an imbalance of under 0.2 electron followed the gradient poorly.", "The remaining notes are on the crystal's structure and ground state.", "Learned potentials relaxed some other structures of this formula and put them higher, and DFT didn't calculate them, so one may still be lower."]}, "run_times": {"this_property": ["Our DFT code, r²SCAN single point with electric field gradients, 2 runs (6 atoms): 6 s (12×12×12 k-mesh) and 8 s (15×15×15 k-mesh) on 4 vCPUs (AMD EPYC).", "Our DFT code, r²SCAN single point (6 atoms, 9×9×9 k-mesh): 5 s on 4 vCPUs (AMD EPYC).", "Together these used 76 vCPU-seconds."]}}